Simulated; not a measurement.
{"formula": "CaB3O4(OH)3·H2O", "space_group": "P2_1", "property": "spin–orbit splittings at the band edges", "method": {"name": "r²SCAN with spin–orbit coupling", "program": "dft", "known_error": "In our tests on 11 semiconductors with no atom heavier than tellurium, r²SCAN's split-off energies were typically 5% under the measured ones (in Carrier and Wei, arXiv:cond-mat/0403409), while its gaps are usually too narrow, and its spin splittings have had only one test against measurement (Sakano et al., arXiv:1205.3005)."}, "notes": ["The bands, and so the gap, were made self-consistent with spin–orbit coupling, with no atom moved.", "Coordinates of k are in the reciprocal axes of the conventional cell.", "The remaining notes are on the crystal's structure and ground state.", "The gap in r²SCAN is typically 20 to 30% too narrow, by our tests."], "structure": {"cell": {"a": 6.063, "b": 11.203, "c": 8.726, "beta": 110.3}, "sites": [["Ca", "2a", 0.2389, -0.0004, 0.3852], ["Ca", "2a", 0.2359, 0.0806, 0.8842], ["H", "2a", 0.1782, 0.6833, 0.0615], ["H", "2a", 0.1549, 0.3652, 0.6372], ["H", "2a", 0.2016, 0.2645, 0.3279], ["H", "2a", 0.1945, 0.8147, 0.8208], ["H", "2a", 0.2663, 0.7565, 0.3174], ["H", "2a", 0.3637, 0.2061, 0.1687], ["H", "2a", 0.3627, 0.869, 0.6682], ["H", "2a", 0.4691, 0.2844, 0.7806], ["H", "2a", 0.4772, 0.8095, 0.0396], ["H", "2a", 0.472, 0.2634, 0.5512], ["B", "2a", 0.0009, 0.7353, 0.5279], ["B", "2a", -0.0018, 0.3382, 0.029], ["B", "2a", 0.1828, 0.5704, 0.4184], ["B", "2a", 0.185, 0.4962, 0.9149], ["B", "2a", 0.3365, 0.6162, 0.712], ["B", "2a", 0.3361, 0.4565, 0.2113], ["O", "2a", 0.0134, 0.1369, 0.5907], ["O", "2a", 0.0127, 0.9323, 0.0937], ["O", "2a", 0.0277, 0.7193, 0.0464], ["O", "2a", 0.01, 0.3527, 0.5473], ["O", "2a", 0.2059, 0.2133, 0.4209], ["O", "2a", 0.1826, 0.5311, 0.2708], ["O", "2a", 0.183, 0.5397, 0.7687], ["O", "2a", 0.1988, 0.8657, 0.9138], ["O", "2a", 0.227, 0.3409, 0.162], ["O", "2a", 0.224, 0.7317, 0.6636], ["O", "2a", 0.3573, 0.5186, 0.0623], ["O", "2a", 0.3616, 0.5562, 0.5635], ["O", "2a", 0.4052, 0.806, 0.3594], ["O", "2a", 0.4008, 0.2729, 0.8666], ["O", "2a", 0.4286, 0.9492, 0.6683], ["O", "2a", 0.4285, 0.1255, 0.1677]], "relaxed_in": "r²SCAN", "starting_structure": "a measured one from the Crystallography Open Database"}, "values": {"r²SCAN_gap_without_the_coupling_eV": 6.34, "r²SCAN_gap_with_the_coupling_eV": 6.34, "valence_top_at": "near k = (0.42, 0, 0.17)", "conduction_bottom_at": "Γ", "valence_spin_splitting_meV": 1, "conduction_spin_splitting_meV": 0, "conduction_spin_splitting_coefficient_α_eV_Å": "under 0.05"}, "ground_state": {"method": "r²SCAN", "program": "dft", "energy_above_hull_meV_per_atom": 1, "magnetic_order": "none"}, "notes_on_the_results": {"notes": ["Without the coupling, neither edge is a threefold level that lies clear of the other bands, so no split-off energy is given.", "Spins at the valence edge: the band's two branches lie 1.2 meV apart. The edge lies 0.129 Å⁻¹ from the zone-boundary point k = (0.5, 0, 0), where time reversal makes them meet, and 20 meV higher than the band there. That is more than the splitting, so the edge has been moved by something else, and no linear coefficient describes it.", "Spins at the conduction edge: the band's two branches lie within 1 meV of each other. Near Γ they have no splitting that is linear in k, or one with a coefficient under 0.05 eV Å."]}, "run_times": {"this_property": ["r²SCAN+SOC single point with band energies (68 atoms, 20 k-points, with a search for the band edges over many further k-points): 5.0 min on 16 vCPUs (Intel Xeon)."]}}